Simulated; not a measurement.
{"formula": "V3GeCN", "space_group": "P-3m1", "property": "magnetic moments under pressure", "method": {"name": "r²SCAN, from cells of slightly less and more volume with the shape and atoms relaxed, at 0 K", "program": "dft", "known_error": "In our tests of r²SCAN on three strongly magnetic metals, the net moment's fall with pressure was within 12% of the measured one in two of them, but three times too small in YFe₂, and in 29 crystals whose d ln m/d ln V was 1 or more, another meta-GGA found no magnetic order in half, and typically differed by a factor of two in the rest."}, "notes": ["The remaining notes are on the crystal's structure and ground state.", "r²SCAN can give a metal moments that are too large, or that the real one lacks, and can choose the wrong order."], "caution": "Some of these results are doubtful; see the notes after them.", "values": {"log_moment_slope_with_log_volume": 2.4, "hydrostatic_bulk_modulus_GPa": 198}, "structure": {"cell": {"a": 2.961, "c": 17.268}, "sites": [["V", "1a", 0, 0, 0], ["V", "1b", 0, 0, 0.5], ["V", "2d", "1/3", "2/3", 0.1331], ["V", "2d", "1/3", "2/3", 0.3687], ["Ge", "2c", 0, 0, 0.2518], ["C", "2d", "1/3", "2/3", 0.5706], ["N", "2d", "1/3", "2/3", 0.9305]], "relaxed_in": "r²SCAN", "starting_structure": "a calculated one from the Open Quantum Materials Database"}, "ground_state": {"method": "r²SCAN", "program": "dft", "energy_above_hull_meV_per_atom": 74, "magnetic_order": "antiferromagnetic"}, "notes_on_the_results": {"notes": ["With 2% less and more volume (steps of 0.02 in ln V), and the shape and atoms relaxed, in the same magnetic order, the pressure changes by +4.14 and −3.80 GPa, which is a bulk modulus of 198 GPa. Each 1% of volume changes a by 0.34% and c by 0.31%.", "The integral of the spin density's size, which is 0.56 μB per atom, changes by −4.88% when squeezed and by +4.72% when stretched, so d ln m/d ln V is 2.40.", "Its elastic constants didn't settle whether the structure is mechanically stable, and these results are for it with its symmetry kept.", "The remaining notes are on the crystal's structure and ground state.", "In its magnetic order, a distortion strains the crystal by up to 1.0% and shifts atoms by up to 0.01 Å, which is averaged out in the structure that is given."]}, "run_times": {"this_property": ["r²SCAN relaxation in a fixed cell, 7 runs (24 atoms, 336 k-points, spin-polarised): from 47 s to 5.2 min (both of those: 4 steps) on 16 vCPUs, summing to 15 min."]}}